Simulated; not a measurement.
{"formula": "HoFe2Si2", "space_group": "I4/mmm", "property": "magnetic moments under pressure", "method": {"name": "r²SCAN, from cells of slightly less and more volume with the shape and atoms relaxed, at 0 K", "program": "our DFT code", "known_error": "In our tests of r²SCAN on three strongly magnetic metals, the net moment's fall with pressure was within 12% of the measured one in two of them, but three times too small in YFe₂, and in 29 crystals whose d ln m/d ln V was 1 or more, another meta-GGA found no magnetic order in half, and typically differed by a factor of two in the rest; none of those tests used our PAW files with 4f in the core."}, "notes": ["The remaining notes are on the crystal's structure and ground state.", "Ho is calculated as trivalent, with its 4f electrons held in the core, so their moment and levels are left out. Its PAW file is pslibrary's, regenerated with an added f projector that was set by agreement with VASP.", "r²SCAN can give a metal moments that are too large, or that the real one lacks, and can choose the wrong order."], "values": {"log_moment_slope_with_log_volume": 0.72, "hydrostatic_bulk_modulus_GPa": 130}, "structure": {"cell": {"a": 3.842, "c": 10.43}, "sites": [["Ho", "2a", 0, 0, 0], ["Fe", "4d", 0, 0.5, 0.25], ["Si", "4e", 0, 0, 0.3863]], "relaxed_in": "r²SCAN", "starting_structure": "a calculated one from the Materials Project"}, "ground_state": {"method": "r²SCAN", "program": "our DFT code", "energy_above_hull_meV_per_atom": 0, "magnetic_order_without_4f_moments": "ferromagnetic"}, "notes_on_the_results": {"notes": ["With 2% less and more volume (steps of 0.02 in ln V), and the shape and atoms relaxed, in the same magnetic order, the pressure changes by +2.70 and −2.49 GPa, which is a bulk modulus of 130 GPa. Each 1% of volume changes a by 0.35% and c by 0.30%.", "The integral of the spin density's size, which is 1.18 μB per atom, changes by −1.49% when squeezed and by +1.41% when stretched, so d ln m/d ln V is 0.72. The net moment changes by −0.055 and +0.048 μB per formula unit."]}, "run_times": {"this_property": ["Our DFT code, r²SCAN relaxation in a fixed cell, 5 runs (5 atoms, 1,125 k-points, spin-polarised): from 8 s (1 step) to 15 s (3 steps) on 16 vCPUs (AMD EPYC), summing to 56 s."]}}